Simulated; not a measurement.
{"series": "N2H4* → NH2NH* + H* on Rh(211)", "what_changes": "the layer that covers the face", "about": "These values are gathered from the members' own records, and the series may have further members that aren't given here. A pair of members is compared in the methods that have both. The methods disagree on it if two put it in opposite orders, each by more than any stated margin, and it's otherwise too close to tell if one is within that margin. Signs are counted likewise. A percentage is null where the mean size is within the margin. Agreement between methods doesn't show that they're right.", "quantities": [{"quantity": "the top above the free molecule, in eV", "methods_and_checks": ["Plane-wave PAW DFT. rev-vdW-DF2 made the structures and vibrations, from starts that learned potentials proposed, and r²SCAN+rVV10, optB88-vdW and RPBE are single points on those structures. optB88-vdW is close kin to rev-vdW-DF2, so their agreement shows little. RPBE has no dispersion, so it binds large fragments too weakly, to the slab and to each other. A star marks what is adsorbed. Energies are electronic, with no zero-point energy unless they say so. PET-MAD ran with D3 dispersion. A covered cell keeps its whole layer, and no barrier to getting through that is counted. Against 15 barriers of small molecules on Ru, Rh, Ir and NiAl, derived from measurements (three are those of functionals that match molecular beams, one of them RPBE), the mean absolute error was 0.41 eV (46% of the mean size) in rev-vdW-DF2, 0.50 (55%) in r²SCAN+rVV10, 0.35 (39%) in optB88-vdW and 0.16 (18%) in RPBE. On average rev-vdW-DF2 put the 7 from the gas 0.56 eV (77%) too low, the 5 splittings on the surface 0.29 eV (31%) too low and the 3 recombinations 0.28 eV (22%) too high. In rev-vdW-DF2, 29 differences between them of over 0.2 eV (0.87 on average) were 58% off, and 86% had the right sign. So rev-vdW-DF2 missed our pass mark (0.2 eV and 25%, with differences under 50% off and 85% right in sign). RPBE met it. Trends between faces are barely tested. No measured case had a halogen, a precursor or a large ligand, or was on Mo or a silicide. That check is of clean faces. Among spectators only two values were checked, water's binding among O on Ru and CO's barrier to burning among O on Rh (with 0.44 of a layer, against the measured 0.5), and the mean absolute error was 0.18 eV (20% of the mean size) in rev-vdW-DF2, 0.33 (37%) in r²SCAN+rVV10, 0.18 (21%) in optB88-vdW and 0.27 (30%) in RPBE. These are too few for a pass."], "members": [{"member": "none", "rev-vdW-DF2": -1.06, "r²SCAN+rVV10": -1.2, "optB88-vdW": -0.98, "RPBE": -0.08}, {"member": "(Cp)*, 3 in the cell, or 1.7 a nm² (Cp is cyclopentadienyl, C5H5)", "note": "Its own record lists doubts.", "rev-vdW-DF2": -0.83, "r²SCAN+rVV10": -0.98, "optB88-vdW": -0.76, "RPBE": 0.21}, {"member": "(EtCp)*, 3 in the cell, or 1.7 a nm² (EtCp is ethylcyclopentadienyl, C7H9)", "note": "Its own record lists doubts.", "rev-vdW-DF2": -0.79, "r²SCAN+rVV10": -0.94, "optB88-vdW": -0.74, "RPBE": 0.24}, {"member": "(MeCp)*, 3 in the cell, or 1.7 a nm² (MeCp is methylcyclopentadienyl, C6H7)", "note": "Its own record lists doubts. ", "rev-vdW-DF2": -0.85, "r²SCAN+rVV10": -0.97, "optB88-vdW": -0.79, "RPBE": 0.06}, {"member": "acac*, 3 in the cell, or 1.7 a nm² (acac is acetylacetonate, C5H7O2)", "note": "Its own record lists doubts.", "rev-vdW-DF2": -0.97, "r²SCAN+rVV10": -1.15, "optB88-vdW": -0.94, "RPBE": 0.13}, {"member": "hfac*, 3 in the cell, or 1.7 a nm² (hfac is hexafluoroacetylacetonate, C5HO2F6)", "note": "Its own record lists doubts. ", "rev-vdW-DF2": -1.07, "r²SCAN+rVV10": -1.21, "optB88-vdW": -1.0, "RPBE": 0.25}, {"member": "CH2CHCH2*, 3 in the cell, or 2.8 a nm²", "note": "Its own record lists doubts.", "rev-vdW-DF2": -0.57, "r²SCAN+rVV10": -0.74, "optB88-vdW": -0.53, "RPBE": 0.63}, {"member": "Cl*, 6 in the cell, or 5.6 a nm²", "note": "Its own record lists doubts. ", "rev-vdW-DF2": -0.79, "r²SCAN+rVV10": -0.98, "optB88-vdW": -0.76, "RPBE": 0.39}, {"member": "NH*, 10 in the cell, or 9.4 a nm²", "note": "Its own record lists doubts.", "rev-vdW-DF2": 0.34, "r²SCAN+rVV10": 0.23, "optB88-vdW": 0.25, "RPBE": 1.17}], "agreement": {"margin": 0.05, "all methods but RPBE": {"on_each_member's_sign": {"agree": 9, "disagree": 0}, "on_each_pair's_order": {"agree": 28, "disagree": 0, "too_close_to_tell": 8}}, "all methods": {"on_each_member's_sign": {"agree": 2, "disagree": 7}, "on_each_pair's_order": {"agree": 23, "disagree": 3, "too_close_to_tell": 10}}, "r²SCAN+rVV10 against rev-vdW-DF2": {"on_each_member's_sign": {"agree": 9, "disagree": 0}, "on_each_pair's_order": {"agree": 28, "disagree": 0, "too_close_to_tell": 8}, "mean_difference": -0.15, "mean_absolute_difference_as_percent_of_the_mean_size": 18.6, "mean_absolute_difference_in_changes_between_members_as_percent_of_their_mean_size": 7.6}, "optB88-vdW against rev-vdW-DF2": {"on_each_member's_sign": {"agree": 9, "disagree": 0}, "on_each_pair's_order": {"agree": 28, "disagree": 0, "too_close_to_tell": 8}, "mean_difference": 0.0378, "mean_absolute_difference_as_percent_of_the_mean_size": 7.2, "mean_absolute_difference_in_changes_between_members_as_percent_of_their_mean_size": 12.0}, "RPBE against rev-vdW-DF2": {"on_each_member's_sign": {"agree": 2, "disagree": 7}, "on_each_pair's_order": {"agree": 26, "disagree": 3, "too_close_to_tell": 7}, "mean_difference": 1.07, "mean_absolute_difference_as_percent_of_the_mean_size": 131.9, "mean_absolute_difference_in_changes_between_members_as_percent_of_their_mean_size": 43.8}}}]}